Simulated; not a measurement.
{"formula": "LaInOSe2", "space_group": "P4/nmm", "property": "large polarons", "method": {"name": "r²SCAN, by Fröhlich's model and Feynman's solution of it, from the band masses, the Born charges and the vibrations at Γ", "program": "dft", "known_error": "In our tests on six simple semiconductors and halides, the electrons' coupling lay within 20% of the value that follows from measurements in five (listed by Devreese, arXiv:cond-mat/0004497) and was half of it in CuCl (whose measured phonon we took from memory), and holes, edges of d or f bands and compounds of Pb, Bi or Po weren't tested."}, "notes": ["The remaining notes are on the crystal's structure and ground state.", "The gap in r²SCAN is typically 20 to 30% too narrow, by our tests."], "caution": "Some of these results are doubtful; see the notes after them.", "values": {"electron_frohlich_coupling": null, "electron_polaron_binding_meV": null, "electron_polaron_mass_m_e": null, "hole_frohlich_coupling": null, "hole_polaron_binding_meV": null, "hole_polaron_mass_m_e": null, "mean_longitudinal_polar_phonon_meV": null}, "structure": {"origin_choice": 2, "cell": {"a": 4.134, "c": 13.49}, "sites": [["La", "2c", 0.25, 0.25, 0.0901], ["In", "2c", 0.25, 0.25, 0.6085], ["O", "2a", 0.75, 0.25, 0], ["Se", "2c", 0.25, 0.25, 0.4129], ["Se", "2c", 0.25, 0.25, 0.7944]], "relaxed_in": "r²SCAN", "starting_structure": "a calculated one, made by putting other elements into a structure from the Materials Project or the Crystallography Open Database and relaxing it with the learned potential PET-OMat"}, "ground_state": {"method": "r²SCAN", "program": "dft", "energy_above_hull_meV_per_atom": 0, "magnetic_order": "none"}, "notes_on_the_results": {"notes": ["A vibration at Γ is imaginary, at 45i cm⁻¹, so the crystal would distort. That vibration's kinetic energy is 70% In and 25% Se. The model can't be solved with that vibration. ε∞, which doesn't depend on the vibrations, is 7.60."]}, "run_times": {"this_property": ["r²SCAN DFPT Γ-point phonons, permittivity and Born charges with their ground state (10 atoms, 128 k-points, further k-points of its own for the field's response): 38 s on 16 vCPUs (AMD EPYC).", "r²SCAN single point with band energies, 3 runs (10 atoms, 36 k-points): from 15 s to 21 s (both of those: bands at 49 k-points) on 4 vCPUs (Intel Xeon), summing to 53 s.", "Together these used 14 vCPU-minutes."]}}